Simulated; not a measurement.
{"material": "amorphous SiO₂/largely crystalline HfO₂ with an oxide layer of 75% Rb and 25% Nb", "family": "dipole layers between amorphous silica and largely crystalline hafnia", "design": {"dopant": "Nb", "codopant": "Rb", "share": 75}, "added_cations_1e14_per_cm2": {"Nb": 1.81, "Rb": 5.44}, "method": "Learned potentials made this structure. NEP89 quenched the two films, and PET-MAD relaxed them, and then, with every mass set to 25 u, melted the middle of the stack at 5000 K, held it at 3200 K for 4.5 ps, cooled it to 1400 K in 9 ps and then to 100 K, and relaxed it. r²SCAN at 500 eV (PAW, Γ point, dipole correction) then relaxed it for up to 12 steps, towards 0.12 eV/Å. Atoms tagged 0 stayed where the potentials put them, and those tagged 2 moved as one body. The undoped stacks' and crystalline oxides' values were calculated beforehand in the DFT code, with the same PAW files. A threshold shift is the vacuum step of a blank, which is the same stack with a layer of HfO₂, less this stack's.", "check_against_measurements": "This method missed its check: for six elements, differences between mean shifts were 0.32 V off, where 0.25 was allowed and predicting no change gives 0.44. That supports a large change's direction, and not its size. The other quantities are unchecked. No measured shift was compared for Nb. No measured shift was compared for Rb.", "limits": "There is no silicon channel, gate metal or fixed charge, and the layer was put at the interface by hand. The potentials have no explicit long-range electrostatics. PET-MAD's energies favour large dipoles more than r²SCAN's do, so it probably exaggerates differences between layers. The slab's free faces can set its gap. The melt's height is fixed by an assumed volume for each oxide, which the added thickness mostly repeats.", "note": "This is one small glass. Its step scatters from glass to glass by 0.6 to 1.2 V, depending on the layer, so only the mean of many is a prediction. A state's shares are as the DFT code divides it among the atoms, and another division would give other shares.", "zero_of_the_shifts": "The blank only adds HfO₂ to HfO₂, which should shift nothing, yet its vacuum step lies 0.26 ± 0.05 V from that of the stack with no layer, for an unknown cause. So the zero of these shifts is unsure by about that much, and those from the blank were mostly more negative than the measured ones.", "threshold_shift_of_all_cells_V": {"mean": -1.664, "standard_error": 0.115, "cells": 126, "mean_from_the_stack_with_no_layer": -1.396}, "r2SCAN": {"vacuum_step_hafnia_less_silica_eV": 0.813, "slab_gap_eV": 2.707, "highest_filled_state_shares": {"O": 0.95, "Si": 0.0, "Hf": 0.05, "Rb": 0.0, "Nb": 0.0}, "lowest_empty_state_shares": {"O": 0.33, "Si": 0.01, "Hf": 0.03, "Rb": 0.01, "Nb": 0.63}, "threshold_shift_V": -2.458, "largest_force_left_eV_per_angstrom": 0.115, "dopants": {"Nb": {"effective_coordination_number": 4.85, "oxygen_bond_angstrom": 1.926, "share_of_its_oxygens_on_Si": 0.2, "share_of_its_oxygens_on_Hf": 0.8}, "Rb": {"effective_coordination_number": 5.57, "oxygen_bond_angstrom": 2.97, "share_of_its_oxygens_on_Si": 0.67, "share_of_its_oxygens_on_Hf": 0.4}}, "Si_O_Si_bridges": 44, "oxygens_on_one_Si": 8, "O_O_bonds": 0}, "structure_from_the_learned_potentials": {"cell_angstrom": [10.5, 10.5, 29.0], "elements": "O Si Si O O Si Si O O Si O O Si O O O O O Si O O O O O O O O O Si O O Si O O O Si Si O O O Si O O O Si O O Si O O Si Si Si O Si O O O O Si O O Si Si Si O Si Si O O O O O O Hf O Hf Hf O O O O Hf Hf O Hf O O O O O O Hf Hf O O Hf Hf O O Hf O O Hf Hf O O O O Hf Hf O O Hf O O Hf O O O O O Hf O O Hf O Hf O Hf O O O O Hf O O O Hf O O O O Hf Rb O O O Nb Rb Rb O Rb O Rb Rb O O O Nb", "tags": "0111010000010110100011110101010100000000111101111010001110010101110110011122112221212211122212112211221222211112112111221212121112222212112211211111111111111111", "positions_angstrom": [[0.079, 10.281, 7.375], [7.918, 3.112, 12.222], [6.901, 5.679, 10.564], [0.789, 3.402, 9.479], [1.404, 2.57, 7.171], [7.121, 3.45, 8.786], [5.028, 10.358, 6.739], [2.867, 2.865, 5.061], [10.083, 4.404, 7.395], [9.795, 4.608, 5.783], [2.537, 8.238, 8.143], [8.671, 3.573, 9.388], [1.362, 2.436, 5.55], [9.14, 9.103, 11.303], [4.931, 0.351, 10.775], [9.0, 10.304, 5.216], [8.012, 6.864, 10.346], [5.268, 10.115, 8.318], [1.043, 3.939, 7.971], [8.203, 4.44, 5.432], [8.668, 9.07, 8.748], [5.545, 6.303, 11.244], [0.161, 4.912, 11.326], [0.778, 9.175, 9.739], [4.459, 1.349, 6.436], [0.89, 0.15, 11.95], [0.972, 0.906, 5.159], [4.227, 8.282, 10.2], [0.024, 10.211, 5.737], [2.849, 6.321, 11.583], [4.045, 9.175, 6.206], [5.486, 1.929, 10.98], [6.815, 3.069, 7.215], [0.403, 8.743, 5.216], [2.076, 5.134, 7.576], [9.358, 0.05, 8.427], [3.682, 5.298, 7.798], [0.218, 3.483, 5.023], [10.279, 6.094, 5.333], [7.656, 1.917, 5.096], [4.079, 6.657, 10.573], [10.144, 1.921, 18.119], [7.432, 4.582, 11.643], [4.295, 2.779, 11.517], [0.621, 7.326, 5.956], [3.917, 5.612, 9.352], [6.839, 1.933, 11.95], [5.246, 9.548, 9.866], [6.671, 9.046, 10.414], [2.228, 7.192, 5.746], [10.449, 10.038, 10.886], [4.264, 2.882, 5.907], [7.805, 0.562, 5.961], [8.265, 0.832, 7.506], [9.971, 3.725, 10.422], [6.195, 2.368, 9.549], [6.592, 4.967, 9.141], [6.435, 10.212, 5.957], [4.238, 3.925, 7.164], [0.183, 3.014, 17.027], [4.31, 6.599, 7.044], [1.05, 6.66, 9.82], [3.308, 7.849, 6.754], [1.114, 6.298, 11.42], [1.096, 7.896, 8.809], [9.806, 0.701, 9.819], [7.058, 3.302, 5.644], [8.155, 8.48, 10.164], [0.613, 7.144, 12.623], [5.545, 3.432, 5.027], [0.199, 7.421, 7.541], [8.893, 5.96, 17.909], [8.192, 0.779, 16.811], [3.52, 10.481, 16.17], [4.265, 3.818, 22.452], [0.383, 3.821, 23.926], [5.5, 9.206, 19.735], [2.839, 3.745, 17.672], [5.68, 5.573, 21.969], [3.15, 5.568, 22.164], [2.825, 0.317, 23.974], [9.483, 3.148, 15.939], [6.928, 2.067, 23.552], [10.272, 5.786, 19.25], [8.402, 5.569, 22.164], [6.929, 9.067, 23.552], [1.788, 9.857, 18.743], [9.853, 0.438, 20.285], [5.946, 6.985, 15.852], [8.074, 7.317, 23.976], [5.634, 3.821, 23.924], [5.678, 2.071, 21.966], [4.298, 6.494, 16.86], [1.68, 9.066, 23.553], [6.247, 1.756, 15.214], [3.674, 4.771, 16.089], [1.679, 5.567, 23.554], [4.266, 7.319, 22.453], [6.949, 0.164, 20.329], [5.901, 0.24, 18.138], [1.679, 2.068, 23.552], [0.383, 0.321, 23.925], [4.505, 2.538, 17.856], [9.516, 3.818, 22.452], [9.515, 7.32, 22.452], [0.383, 7.323, 23.928], [0.428, 2.072, 21.968], [9.962, 3.91, 20.264], [7.002, 8.371, 18.709], [7.42, 7.132, 17.3], [5.008, 5.583, 19.813], [3.152, 9.067, 22.164], [9.477, 9.475, 18.22], [8.22, 0.676, 18.924], [8.075, 0.317, 23.975], [3.417, 5.498, 18.594], [5.05, 1.101, 16.677], [4.69, 3.697, 20.353], [2.824, 7.315, 23.976], [3.151, 2.07, 22.163], [8.563, 8.134, 15.848], [8.401, 9.069, 22.164], [9.54, 9.742, 16.245], [2.825, 3.817, 23.977], [9.562, 7.348, 20.357], [9.515, 0.319, 22.451], [4.335, 0.323, 20.318], [5.565, 1.899, 19.824], [4.186, 8.458, 18.028], [4.264, 0.319, 22.451], [5.633, 0.322, 23.925], [0.43, 5.573, 21.97], [8.401, 2.069, 22.162], [5.632, 7.322, 23.927], [0.24, 8.904, 19.696], [0.43, 9.072, 21.968], [9.067, 0.51, 14.46], [4.59, 7.428, 20.391], [6.93, 5.567, 23.553], [5.68, 9.071, 21.969], [5.997, 5.841, 18.169], [7.319, 2.421, 19.065], [8.075, 3.817, 23.976], [0.506, 2.265, 19.934], [5.032, 4.375, 13.703], [0.993, 7.299, 18.712], [1.608, 2.62, 16.363], [0.67, 4.412, 17.768], [8.166, 1.906, 15.212], [7.156, 8.557, 13.53], [2.399, 8.957, 13.514], [2.749, 7.54, 16.107], [0.321, 6.265, 15.36], [8.027, 3.278, 13.807], [2.48, 1.146, 9.558], [1.263, 2.265, 13.52], [9.416, 2.78, 11.642], [0.94, 9.445, 16.025], [2.234, 2.752, 19.337], [2.584, 9.148, 17.187]]}, "structure_after_r2SCAN": {"cell_angstrom": [10.5, 10.5, 29.0], "elements": "O Si Si O O Si Si O O Si O O Si O O O O O Si O O O O O O O O O Si O O Si O O O Si Si O O O Si O O O Si O O Si O O Si Si Si O Si O O O O Si O O Si Si Si O Si Si O O O O O O Hf O Hf Hf O O O O Hf Hf O Hf O O O O O O Hf Hf O O Hf Hf O O Hf O O Hf Hf O O O O Hf Hf O O Hf O O Hf O O O O O Hf O O Hf O Hf O Hf O O O O Hf O O O Hf O O O O Hf Rb O O O Nb Rb Rb O Rb O Rb Rb O O O Nb", "tags": "0111010000010110100011110101010100000000111101111010001110010101110110011122112221212211122212112211221222211112112111221212121112222212112211211111111111111111", "positions_angstrom": [[0.079, 10.281, 7.375], [7.927, 3.139, 12.265], [6.892, 5.673, 10.563], [0.783, 3.429, 9.482], [1.404, 2.57, 7.171], [7.135, 3.448, 8.791], [5.028, 10.358, 6.739], [2.867, 2.865, 5.061], [10.083, 4.404, 7.395], [9.795, 4.608, 5.783], [2.537, 8.238, 8.143], [8.683, 3.598, 9.372], [1.362, 2.436, 5.55], [9.14, 9.087, 11.292], [4.964, 0.358, 10.783], [9.0, 10.304, 5.216], [7.999, 6.856, 10.318], [5.268, 10.115, 8.318], [1.043, 3.939, 7.971], [8.203, 4.44, 5.432], [8.674, 9.065, 8.735], [5.536, 6.302, 11.23], [0.14, 4.949, 11.324], [0.785, 9.193, 9.734], [4.459, 1.349, 6.436], [0.876, 0.159, 11.956], [0.972, 0.906, 5.159], [4.232, 8.286, 10.194], [0.024, 10.211, 5.737], [2.836, 6.327, 11.575], [4.045, 9.175, 6.206], [5.533, 1.934, 10.981], [6.815, 3.069, 7.215], [0.403, 8.743, 5.216], [2.076, 5.134, 7.576], [9.358, 0.05, 8.427], [3.682, 5.298, 7.798], [0.218, 3.483, 5.023], [10.279, 6.094, 5.333], [7.656, 1.917, 5.096], [4.07, 6.662, 10.576], [10.102, 2.165, 18.268], [7.431, 4.588, 11.638], [4.332, 2.81, 11.449], [0.621, 7.326, 5.956], [3.906, 5.619, 9.347], [6.853, 1.954, 11.98], [5.251, 9.553, 9.872], [6.678, 9.04, 10.384], [2.228, 7.192, 5.746], [10.441, 10.032, 10.892], [4.264, 2.882, 5.907], [7.805, 0.562, 5.961], [8.265, 0.832, 7.506], [9.964, 3.753, 10.432], [6.259, 2.328, 9.545], [6.575, 4.952, 9.14], [6.435, 10.212, 5.957], [4.238, 3.925, 7.164], [0.154, 3.238, 17.174], [4.31, 6.599, 7.044], [1.045, 6.68, 9.826], [3.308, 7.849, 6.754], [1.106, 6.323, 11.432], [1.094, 7.909, 8.813], [9.795, 0.695, 9.822], [7.058, 3.302, 5.644], [8.157, 8.47, 10.152], [0.604, 7.196, 12.614], [5.545, 3.432, 5.027], [0.199, 7.421, 7.541], [8.877, 6.2, 18.065], [8.171, 0.976, 16.938], [3.512, 10.683, 16.319], [4.254, 4.065, 22.607], [0.372, 4.067, 24.082], [5.483, 9.441, 19.906], [2.818, 3.958, 17.825], [5.67, 5.82, 22.124], [3.14, 5.814, 22.319], [2.814, 0.563, 24.13], [9.471, 3.336, 16.044], [6.918, 2.314, 23.708], [10.254, 6.028, 19.409], [8.391, 5.815, 22.32], [6.919, 9.313, 23.708], [1.774, 10.087, 18.873], [9.825, 0.666, 20.431], [5.935, 7.209, 15.997], [8.063, 7.563, 24.131], [5.623, 4.068, 24.08], [5.667, 2.317, 22.122], [4.278, 6.689, 16.996], [1.669, 9.312, 23.709], [6.225, 1.989, 15.382], [3.671, 4.962, 16.219], [1.669, 5.813, 23.71], [4.256, 7.565, 22.609], [6.922, 0.415, 20.493], [5.895, 0.447, 18.277], [1.669, 2.314, 23.708], [0.373, 0.567, 24.081], [4.463, 2.738, 18.021], [9.506, 4.064, 22.608], [9.505, 7.566, 22.608], [0.372, 7.569, 24.084], [0.418, 2.318, 22.124], [9.935, 4.157, 20.407], [7.0, 8.641, 18.853], [7.389, 7.358, 17.48], [4.976, 5.828, 19.976], [3.141, 9.314, 22.32], [9.477, 9.707, 18.359], [8.178, 0.875, 19.07], [8.064, 0.563, 24.13], [3.403, 5.712, 18.724], [5.026, 1.31, 16.844], [4.681, 3.94, 20.501], [2.814, 7.561, 24.132], [3.14, 2.316, 22.318], [8.566, 8.317, 16.002], [8.39, 9.315, 22.32], [9.531, 9.931, 16.39], [2.815, 4.064, 24.133], [9.55, 7.592, 20.5], [9.504, 0.565, 22.606], [4.322, 0.559, 20.452], [5.553, 2.141, 19.991], [4.158, 8.671, 18.161], [4.254, 0.565, 22.607], [5.622, 0.569, 24.08], [0.42, 5.819, 22.125], [8.391, 2.316, 22.318], [5.622, 7.568, 24.083], [0.229, 9.146, 19.852], [0.419, 9.318, 22.124], [9.054, 0.679, 14.596], [4.561, 7.674, 20.538], [6.919, 5.813, 23.709], [5.669, 9.318, 22.125], [5.98, 6.086, 18.339], [7.295, 2.634, 19.174], [8.065, 4.063, 24.132], [0.451, 2.501, 20.092], [4.987, 4.314, 13.833], [0.978, 7.533, 18.85], [1.58, 2.83, 16.514], [0.633, 4.657, 17.874], [8.148, 2.076, 15.366], [7.25, 8.382, 13.66], [2.346, 8.994, 13.672], [2.733, 7.732, 16.246], [0.317, 6.454, 15.595], [8.047, 3.348, 13.83], [2.482, 1.245, 9.784], [1.012, 2.179, 13.797], [9.407, 2.798, 11.636], [0.921, 9.647, 16.124], [2.172, 3.009, 19.491], [2.563, 9.346, 17.341]]}, "run_times": ["melt and quench of 2 cells with the learned potential PET-MAD, 64 runs (160 atoms): 2,134 to 6,205 s each on 4 vCPUs (AMD EPYC, Intel Xeon).", "r²SCAN relaxation, 126 runs (160 atoms): 122 to 906 s each on 16 vCPUs (AMD EPYC, Intel Xeon).", "HSE06 single point, 4 runs (160 atoms): 405 to 897 s each on 16 vCPUs (AMD EPYC, Intel Xeon)."]}